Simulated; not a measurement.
{"formula": "Sr2InNbO6", "space_group": "P2_1/c", "property": "Seebeck coefficient against doping and temperature", "of": {"carriers": "holes"}, "method": {"name": "Boltzmann equation at a constant relaxation time, on HSE06's bands with spin–orbit coupling, as our own script fitted them to its levels and r²SCAN's", "program": "The DFT code and BoltzTraP2 26.3.1", "known_error": "In our only tests with gaps over 1 eV in r²SCAN, on three oxides and TiCoSb, whose gaps reach 2.2 eV, it fell short of all 14 measured coefficients, typically by a third. Our checks add no k-points between the lines that a note describes, so a value can occasionally be off by several times what they show, above all where many bands cross near an edge, as in a supercell."}, "notes": ["Each mass is that of one parabolic band with as many holes and the same conductivity or Seebeck coefficient.", "The values without an axis are for grains of all orientations side by side. In so low a symmetry the axes are the conductivity's principal ones, which are found anew at each doping and temperature.", "While one sign of carrier conducts, the coefficient depends on how the relaxation time changes with energy, and not on its length. The second set of values has scattering in proportion to the density of states, which in doped crystals missed measurements by more, nearly always falling short, and sometimes had the wrong sign.", "Doping only moves the Fermi level in the static crystal's bands, which is crude at 10²¹ per cm³. Phonon drag and polarons are left out, and whether the crystal can be so doped or so heated isn't calculated.", "The remaining notes are on the crystal's structure and ground state.", "In a wide-gap oxide of Ti, V, Nb, Ta, Mo or W, the gap in r²SCAN is typically 0 to 15% below the measured edge of absorption, by our tests."], "caution": "Some of these results are doubtful; see the notes after them.", "values": {"net_doping_per_cm3": [1e+18, 1e+19, 1e+20, 1e+21], "seebeck_coefficient_microvolt_per_K": {"300 K": [752, 554, 358, 174], "600 K": [837, 639, 441, 245], "900 K": [884, 686, 488, 291]}, "seebeck_coefficient_with_scattering_by_density_of_states_microvolt_per_K": {"300 K": [669, 471, 275, 102], "600 K": [776, 578, 380, 190], "900 K": [840, 642, 444, 250]}, "seebeck_coefficient_by_axis_microvolt_per_K": {"best conducting": {"300 K": [746, 547, 351, 167], "600 K": [830, 631, 433, 238], "900 K": [886, 687, 489, 293]}, "second": {"300 K": [758, 560, 364, 180], "600 K": [842, 643, 445, 250], "900 K": [878, 679, 481, 283]}, "third": {"300 K": [753, 555, 359, 176], "600 K": [840, 642, 444, 249], "900 K": [889, 691, 493, 296]}}, "conductivity_over_relaxation_time_1e18_per_ohm_m_s": {"300 K": [0.0099, 0.099, 0.98, 8.7], "600 K": [0.0061, 0.061, 0.61, 5.7], "900 K": [0.0045, 0.045, 0.45, 4.3]}, "conductivity_over_relaxation_time_by_axis_1e18_per_ohm_m_s": {"best conducting": {"300 K": [0.011, 0.11, 1.1, 9.4], "600 K": [0.0064, 0.064, 0.63, 5.9], "900 K": [0.0046, 0.045, 0.45, 4.4]}, "second": {"300 K": [0.0094, 0.094, 0.93, 8.4], "600 K": [0.0061, 0.061, 0.61, 5.7], "900 K": [0.0045, 0.045, 0.45, 4.3]}, "third": {"300 K": [0.0094, 0.094, 0.92, 8.3], "600 K": [0.0059, 0.059, 0.58, 5.5], "900 K": [0.0044, 0.044, 0.44, 4.2]}}, "fermi_level_below_the_valence_band_top_eV": {"300 K": [-0.16, -0.1, -0.04, 0.03], "600 K": [-0.39, -0.27, -0.15, -0.03], "900 K": [-0.65, -0.47, -0.29, -0.1]}, "conductivity_mass_in_electron_masses": {"300 K": [2.8, 2.9, 2.9, 3.2], "600 K": [4.6, 4.6, 4.6, 5.0], "900 K": [6.3, 6.3, 6.3, 6.6]}, "seebeck_mass_in_electron_masses": {"300 K": [7.4, 7.4, 7.5, 7.6], "600 K": [7.2, 7.2, 7.1, 7.0], "900 K": [6.9, 6.9, 6.9, 6.8]}, "highest_power_factor_over_relaxation_time_1e10_W_per_m_K2_s": {"300 K": 26, "600 K": 34, "900 K": 36}, "doping_at_that_power_factor_per_cm3": {"300 K": 1e+21, "600 K": 1e+21, "900 K": 1e+21}, "seebeck_coefficient_at_that_power_factor_microvolt_per_K": {"300 K": 174, "600 K": 245, "900 K": 291}, "gap_of_these_bands_eV": 5.27}, "structure": {"cell": {"a": 5.734, "b": 5.769, "c": 9.947, "beta": 125.29}, "sites": [["Sr", "4e", 0.2435, 0.0303, 0.7496], ["In", "2a", 0, 0, 0], ["Nb", "2d", 0.5, 0, 0.5], ["O", "4e", 0.1909, 0.206, 0.4646], ["O", "4e", 0.2579, 0.7257, 0.4623], ["O", "4e", 0.33, 0.0162, 0.2605]], "relaxed_in": "r²SCAN", "starting_structure": "a measured one from the Crystallography Open Database"}, "ground_state": {"method": "r²SCAN", "program": "dft", "energy_above_hull_meV_per_atom": 0, "magnetic_order": "none"}, "notes_on_the_results": {"notes": ["The bands are r²SCAN's, corrected by a fit to HSE06's own levels at 38 k-points. Near the edges the fit misses a point that is left out of it by about 4 meV, on average.", "The bands have a gap of 5.27 eV, against a gap of 4.22 eV in r²SCAN with spin–orbit coupling.", "Within 0.3 eV of their top, the valence bands have maxima at a point near k = (0.29, 0.26, −0.33) (4 valleys), at the zone-boundary point k = (0, 0, 0.5) (one valley, shared by 2 bands, 0.02 eV lower), at the zone-boundary point k = (0.5, 0, −1) (one valley, 0.03 eV lower), at the zone-boundary point k = (0.5, 0, −1) (one valley, 0.06 eV lower) and further off at other points. Here k is in the reciprocal axes of the conventional cell. Valleys with a barrier of under 15 meV between them count as one. Where two bands cross, the interpolation can make the crossing look like a valley.", "The sums count the calculated bands' states within 1.2 eV of the band edges, with BoltzTraP2's limit on the Fermi function's argument (fd._FD_XMAX) set to 60. For the second set, our script finds the mean squared velocity at each energy in bins of 0.005 meV, on up to eight randomly shifted k-meshes.", "BoltzTraP2 interpolated the bands from 691 k-points that symmetry leaves distinct, and misses further points near the edges by about 1 meV. The crystal's lattice planes lie up to 8.1 Å apart, so each k-point near a band edge was put on a line of 12 across the zone, at right angles to those planes. As a check, the sums were repeated with lines of half as many, and with a Fourier series that is smoother from one line to the next, each time with other random shifts. That changes the given tables of Seebeck coefficients and conductivities by 4% or less, with a coefficient's size taken as at least 86 μV/K and at most 500.", "The highest power factor is sought among the dopings of 10¹⁷ to 10²¹ per cm³ that give the coefficient the carriers' own sign, and leave the Fermi level within 0.5 eV of the gap. At 300, 600 and 900 K it is still rising at one of those limits.", "The remaining notes are on the crystal's structure and ground state.", "Learned potentials relaxed some other structures of this formula and put them higher, and DFT didn't calculate them, so one may still be lower."]}, "run_times": {"this_property": ["r²SCAN+SOC single point with band energies, 13 runs (20 atoms, 36 k-points): from 15 s (bands at 5 k-points) to 3.4 min (bands at 76 k-points) on 16 vCPUs, summing to 15 min.", "Gaussian-process model of a hybrid's correction to the bands, 3 runs: 2 to 3 s each on 4 vCPUs (AMD EPYC), summing to 8 s.", "HSE06+SOC single point with band energies, 3 runs (20 atoms, 18 k-points, light settings): from 93 s (bands at 9 k-points) to 1.8 min (bands at 12 k-points) on 32 vCPUs (AMD EPYC), summing to 4.9 min.", "BoltzTraP2, band interpolation and Boltzmann transport, 3 runs (20 atoms, 23 bands): from 48 s to 58 s (both of those: 691 irreducible k-points) on 4 vCPUs (Intel Xeon), summing to 2.6 min.", "BoltzTraP2, band interpolation and search for valleys (20 atoms, 23 bands, 241 irreducible k-points): 6 s on 4 vCPUs (Intel Xeon).", "Together these used 6.9 vCPU-hours."]}}